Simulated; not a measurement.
{"formula": "Sr3MnN3", "space_group": "Cmcm", "property": "band gap and magnetic moments under pressure", "method": {"name": "r²SCAN, from cells of slightly less and more volume with the shape and atoms relaxed, at 0 K", "program": "dft", "known_error": "In our tests of r²SCAN on nine mostly stiff crystals without moments, the gap's dE/d ln V was on average 1.0 eV from the measured one and its dE/dP 7 meV per GPa, though a soft crystal's error per GPa can be many times that, and those tests say nothing of a magnet's slopes."}, "notes": ["The remaining notes are on the crystal's structure and ground state.", "r²SCAN can choose the wrong magnetic order, or give one to a crystal that really has none."], "caution": "Some of these results are doubtful; see the notes after them.", "values": {"gap_slope_with_pressure_meV_per_GPa": 6.7, "gap_slope_with_log_volume_eV": -0.52, "least_direct_gap_slope_with_log_volume_eV": 0.77, "log_moment_slope_with_log_volume": 0.7, "hydrostatic_bulk_modulus_GPa": 77.2}, "structure": {"cell": {"a": 8.698, "b": 10.668, "c": 5.401}, "sites": [["Sr", "4c", 0, 0.1092, 0.25], ["Sr", "8g", 0.2065, 0.383, 0.25], ["Mn", "4c", 0, 0.7028, 0.25], ["N", "4c", 0, 0.8712, 0.25], ["N", "8g", 0.1837, 0.6303, 0.25]], "relaxed_in": "r²SCAN", "starting_structure": "a guess, made by putting other elements into another crystal's structure, and relaxing or resizing it with learned potentials"}, "ground_state": {"method": "r²SCAN", "program": "dft", "energy_above_hull_meV_per_atom": 16, "band_gap_eV": 0.35, "magnetic_order": "antiferromagnetic"}, "notes_on_the_results": {"notes": ["With 1% less and more volume (steps of 0.01 in ln V), and the shape and atoms relaxed, in the same magnetic order, the pressure changes by +0.79 and −0.76 GPa, which is a bulk modulus of 77.2 GPa. Each 1% of volume changes a by 0.37%, b by 0.32% and c by 0.31%.", "The r²SCAN gap changes by +5 meV when squeezed and by −5 meV when stretched, so dE/d ln V is −0.52 eV and dE/dP is 6.7 meV per GPa.", "The least direct gap changes by −8 meV when squeezed and by +8 meV when stretched, so its dE/d ln V is 0.77 eV and its dE/dP is −10.0 meV per GPa.", "The integral of the spin density's size, which is 0.36 μB per atom, changes by −0.69% when squeezed and by +0.70% when stretched, so d ln m/d ln V is 0.70.", "A slope of under 1 eV in the volume is within the method's error, so even its sign is unsure.", "The remaining notes are on the crystal's structure and ground state.", "The crystal lies 16 meV per atom above another structure of this formula, one from the Materials Project in space group P6_3/m.", "Without a U, the gap in r²SCAN of a compound with moments on an open d shell can be several times too narrow."]}, "run_times": {"this_property": ["r²SCAN relaxation in a fixed cell, 6 runs (14 atoms, 180 k-points, spin-polarised): from 16 s (1 step) to 59 s (5 steps) on 16 vCPUs, summing to 3.2 min.", "r²SCAN single point with band energies, 3 runs (14 atoms, 180 k-points, bands at 49 k-points, spin-polarised): 15 to 18 s each on 16 vCPUs (AMD EPYC), summing to 50 s.", "Together these used 64 vCPU-minutes."]}}